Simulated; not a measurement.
{"formula": "RbLi2Br3", "space_group": "Immm", "property": "Bader charges", "method": {"name": "r²SCAN+rVV10, with Bader's analysis of the density", "program": "our DFT code", "known_error": "In our tests on over 100 crystals, our DFT code's and VASP's mean charges of an element differed by 0.01 e in the median, and by about 0.3 e at most, in perchlorates, where our DFT code's match a calculation with all the electrons."}, "notes": ["A Bader charge is not an oxidation state: in a salt it's usually smaller, and in an alloy it also counts how the atoms share the space.", "Our own script averages the atoms' charges, and gives any maximum of the density on a bond between two like atoms of a non-metal or metalloid to those atoms.", "The remaining notes are on the crystal's structure and ground state.", "The gap of a halide in r²SCAN+rVV10 is typically 25 to 35% too narrow, by our tests."], "values": {"mean_charges_e": {"Rb": 0.85, "Li": 0.9, "Br": -0.89}, "mean_basin_volumes_Å3": {"Rb": 28.2, "Li": 3.9, "Br": 41.8}}, "structure": {"cell": {"a": 4.346, "b": 5.566, "c": 13.336}, "sites": [["Rb", "2a", 0, 0, 0], ["Li", "4i", 0, 0, 0.3092], ["Br", "2c", 0.5, 0.5, 0], ["Br", "4j", 0.5, 0, 0.2057]], "relaxed_in": "r²SCAN+rVV10", "starting_structure": "a calculated one, made by putting other elements into a structure from the Materials Project or the Crystallography Open Database and relaxing it with the learned potential PET-OMat"}, "ground_state": {"method": "r²SCAN+rVV10", "program": "our DFT code", "energy_above_hull_meV_per_atom": 6, "magnetic_order": "none"}, "run_times": {"this_property": ["Our DFT code, r²SCAN+rVV10 single point with Bader charges (6 atoms, 240 k-points): 13 s on 4 vCPUs (Intel Xeon)."]}}